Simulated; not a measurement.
{"material": "amorphous Al₅₈Mg₂₁Ti₂₁ oxide", "nominal_atomic_percent": {"Al": 23.2, "Mg": 8.4, "O": 60.0, "Ti": 8.4}, "how_its_cells_were_made": "The learned potential PET-MAD-S 1.6 cooled 6 melts of about 102 atoms (starting temperature 3200 to 3600 K) at 71 to 79 K/ps, with its pressure corrected to DFT's, to 45% of their starting temperature, and then to 300 K in a few ps. VASP, in r²SCAN+rVV10 without spin, then relaxed each glass's atoms and volume at 0 K. Springs kept the hot anions from pairing. So fast a quench leaves more disorder than a real glass has, and the composition may really crystallise or unmix.", "cell": "Number 5 of 6. One cell's values scatter about the glass's.", "atoms_in_the_cell": {"Al": 22, "Mg": 8, "O": 59, "Ti": 9}, "structure": {"method": "A learned potential's quench, last relaxed in r²SCAN+rVV10 by our DFT code.", "cubic_cell_side_angstrom": 10.176, "positions_angstrom": {"Al": [[7.35, 9.02, 8.43], [1.13, 3.08, 0.41], [4.91, 1.92, 3.83], [3.07, 0.31, 5.87], [4.72, 9.34, 10.1], [4.25, 2.24, 0.62], [8.78, 5.23, 5.85], [6.06, 3.86, 9.3], [8.63, 9.4, 1.33], [2.46, 8.4, 7.99], [3.75, 7.0, 4.61], [6.26, 6.76, 5.95], [7.88, 2.3, 0.44], [8.07, 1.32, 2.97], [8.39, 6.52, 3.11], [0.28, 0.4, 3.93], [8.81, 8.31, 5.8], [2.63, 2.74, 8.35], [9.87, 8.6, 9.21], [3.08, 5.7, 6.92], [6.62, 4.01, 2.32], [5.28, 6.77, 2.14]], "Mg": [[5.57, 4.11, 5.53], [2.93, 4.4, 2.98], [8.03, 6.23, 0.38], [0.22, 5.96, 7.99], [5.11, 1.47, 8.03], [1.69, 10.16, 0.44], [1.15, 7.68, 4.9], [0.42, 0.19, 6.93]], "O": [[5.63, 8.47, 2.61], [6.54, 0.22, 7.66], [8.29, 7.69, 1.69], [7.53, 7.38, 4.57], [5.88, 2.33, 6.27], [9.0, 8.83, 7.53], [7.47, 2.8, 8.91], [8.86, 1.54, 6.78], [1.21, 9.43, 8.72], [9.65, 6.73, 6.14], [1.94, 6.28, 1.11], [7.08, 5.19, 6.15], [3.46, 3.02, 4.45], [0.89, 3.99, 4.6], [4.95, 0.85, 9.89], [4.28, 0.32, 4.55], [3.65, 4.02, 1.15], [4.67, 5.84, 5.98], [4.18, 5.99, 3.24], [2.41, 8.99, 6.37], [2.35, 6.26, 5.37], [1.76, 4.22, 9.38], [8.48, 9.55, 9.72], [6.77, 5.76, 2.22], [6.11, 3.2, 0.81], [4.23, 1.45, 2.26], [0.06, 7.13, 3.29], [4.03, 8.47, 8.7], [7.62, 0.82, 1.31], [6.58, 7.56, 7.52], [7.51, 9.54, 5.48], [2.63, 3.97, 6.96], [9.64, 6.86, 9.54], [1.96, 6.73, 7.94], [6.66, 5.49, 9.36], [4.09, 5.68, 8.51], [8.72, 4.97, 4.1], [9.48, 4.35, 7.26], [4.6, 6.61, 0.55], [6.6, 1.02, 3.98], [4.47, 3.14, 8.95], [1.54, 1.12, 5.25], [5.13, 8.07, 5.23], [8.16, 3.09, 2.17], [2.83, 8.36, 3.76], [9.5, 2.01, 3.88], [9.03, 9.97, 2.98], [0.91, 2.13, 7.79], [0.0, 9.3, 5.19], [2.39, 1.86, 10.14], [1.16, 3.53, 2.09], [0.26, 8.84, 0.86], [1.57, 0.37, 2.64], [6.24, 8.42, 9.84], [3.34, 1.41, 7.21], [9.67, 2.53, 10.07], [9.37, 5.38, 1.68], [5.79, 3.48, 3.69], [3.37, 9.27, 1.06]], "Ti": [[9.38, 2.74, 8.08], [3.23, 9.86, 2.8], [5.42, 6.9, 8.94], [6.16, 9.16, 4.2], [2.0, 2.97, 5.52], [0.29, 7.0, 1.5], [9.83, 3.78, 3.13], [7.18, 1.08, 6.19], [3.12, 5.38, 0.05]]}}, "density": {"method": "The volume that VASP's r²SCAN+rVV10 gave after the learned potential's quench.", "known_error": "It was 4% from the measured density (root mean square) in 45 oxide glasses and dense films.", "g_per_cm3": 3.41}, "thermal_conductivity": {"method": "Calculated by the harmonic theory of Allen and Feldman, in r²SCAN+rVV10 without spin, by our plane-wave PAW DFT code. That relaxed the cell's atoms again at its volume, to 0.003 eV/Å, and found its force constants by perturbation theory, at 500 eV and Γ. They were interpolated to 4×4×4 wavevectors, with the long-ranged forces of the Born charges. A mode's diffusivity sums its couplings to the others by the heat flux, and we gave that sum's delta function a Gaussian's standard deviation of 1.4 meV, which is four spacings of the lower half of the modes. The modes have Bose–Einstein statistics, and the structure is frozen at every temperature. Anharmonicity, the long free paths of sound waves, any electrons' heat and a film's interfaces are left out.", "known_error": "It usually reads low, and it failed its check on films. For about 55 bulk oxide glasses at room temperature, it gave a median 0.8 of the measured value, and 0.65 to 1.1 for eight in ten. About a quarter of those were measured as diffusivities, which we multiplied by our own heat capacities. For 19 oxide and nitride films the median was 0.8 too, but that range was 0.5 to 1.6, and it predicted the changes between one laboratory's films no better than assuming none. In–Zn and In–Ga–Zn oxides read 0.45 to 0.75, and no oxide of Hf or Zr could be checked. Other temperatures are nearly unchecked, and the cold values can be much lower still, as Si₃N₄'s was at 100 K.", "at_300_k_w_per_m_k": 1.39, "along_x_y_and_z_at_300_k_w_per_m_k": [1.41, 1.35, 1.4], "by_temperature_w_per_m_k": {"100 K": 0.556, "150 K": 0.865, "200 K": 1.1, "250 K": 1.27, "300 K": 1.39, "400 K": 1.54, "500 K": 1.63, "600 K": 1.69}}, "dielectric_response": {"method": "Perturbation theory in r²SCAN+rVV10 by our DFT code, on a shifted 2×2×2 mesh, with the ions' part from the harmonic modes at Γ. One soft mode can dominate that part in a cell.", "known_error": "These weren't themselves checked against measurements. In 356 oxide cells both constants were a median 2% above those of a method in VASP, whose static constant erred by about 25% against measured oxides. That one was 1.6 to 1.8 times too high for five of nine films with much La or Zr, and only 0.4 to 0.6 of the four highest measured constants, those of Nb₂O₅, SrTa₂O₆, LaLuO₃ and a bismuth borate.", "electronic_dielectric_constant": 3.49, "static_dielectric_constant": 12.5, "mean_born_charges_e": {"Al": 2.9, "Mg": 2.13, "O": -2.03, "Ti": 4.3}}, "run_times": ["r²SCAN+rVV10 relaxation, perturbation theory with a field and Allen–Feldman sums in our DFT code (98 atoms): 353 s on 16 vCPUs (AMD EPYC)."]}